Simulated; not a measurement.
{"material": "monolayer phosphorene on Pd(100)", "family": "contacts to monolayer semiconductors", "design": {"channel": "phosphorene", "contact": "Pd", "face": "(100)"}, "system": "monolayer phosphorene on Pd(100)", "channel": "phosphorene", "contact": "Pd", "contact_structure": "fcc", "contact_face": "(100)", "method": "One unstrained sheet on a slab of the contact, relaxed in r²SCAN+rVV10 by our DFT code, with 0.1 eV of Gaussian smearing, from a structure that the learned potential PET-MAD had chosen and relaxed. The free sheet's HSE06 band edges, with spin–orbit shifts from r²SCAN in VASP, are placed by the electrostatic potential at the sheet's innermost atoms. The values are the cells' weighted mean.", "check_against_measurements": {"summary": "Against published spectra of 18 monolayers on clean conductors (such as those of Bruix et al.), hole barriers were 0.20 eV off (root mean square, and 0.64 at worst), and the change from one channel to another 0.13 eV off, while three monolayer transistors' electron barriers (Xing et al. and Liu et al.) were 0.16 to 0.63 eV under the calculated ones. The change from one contact to another is much less sure: in those spectra it was 0.23 eV off, no better than predicting no change (0.20), and in devices, mostly of thicker flakes that were calculated as one sheet, it was 0.34 eV off against 0.42, a gain that rests on one laboratory's series, with only 5 of 14 large calculated changes measured at half their size or more. One more measured contact gave no result, as its relaxation didn't settle. A later comparison, with one spectrum each of MoSSe, WSSe, PtTe₂, phosphorene, arsenene and PbI₂ (such as that of Sakano et al.), was worse: their hole barriers were 0.38 eV off (0.73 for phosphorene), and a change of channel 0.41 eV, against 0.73 for predicting none. Beyond those, only the dichalcogenides of Mo and W, PtSe₂, InSe and GaSe were compared. The other properties, the metallic compounds and most of the other contacts weren't.", "properties": {"electron barrier": {"bar": "missed, with an error of 0.23 eV in a change of contact in spectra, against 0.20 for predicting no change, though it met the bar in devices and, over all the spectra, for a change of channel", "least_change_taken_as_resolved": "0.45 eV"}, "hole barrier": {"bar": "missed, with an error of 0.23 eV in a change of contact in spectra, against 0.20 for predicting no change, though it met the bar in devices and, over all the spectra, for a change of channel", "least_change_taken_as_resolved": "0.45 eV"}}, "failed": {"a barrier's change between two contacts, against spectra": "an error in a change of 0.23 eV, against a bar of 0.40 and 0.20 for predicting no change, though it beat that against devices"}}, "limits": "This is an ideal, clean and static contact to an undoped sheet, unlike a metal that is evaporated straight onto one. The free sheet's edges are moved rigidly, which leaves out the contact's screening of the gap and the mixing of their states. Barriers read from transistors can be far lower. Only pure Fe, Co and Ni have spin, and no charge density wave is looked for. The sheet can shift one thin slab's work function by up to about 0.3 eV.", "caution": "Some of these results are doubtful; see the notes after them.", "definitions": "The electron barrier is the sheet's conduction edge less the Fermi level, and the hole barrier the Fermi level less its valence edge. The spacing is between the two facing planes of atoms. The work of separation parts the two without letting either relax.", "free_sheet": {"structure": "black phosphorus", "lattice_A": [3.287, 4.587], "ionisation_energy_eV": 5.432, "electron_affinity_eV": 3.915}, "values": {"electron_barrier_eV": 0.49, "hole_barrier_eV": 1.027, "work_function_of_slab_underside_eV": 5.163, "vacuum_level_change_on_adding_sheet_eV": -0.612, "rigid_work_of_separation_J_per_m2": 2.903, "spacing_between_outer_planes_A": 1.984}, "cells": [{"contact_thickness": "5 planes", "contact_strains": [0.0265, -0.0292], "area_A2": 45.22, "weight": 0.5, "values": {"electron_barrier_eV": 0.499, "hole_barrier_eV": 1.019, "work_function_of_slab_underside_eV": 5.165, "vacuum_level_change_on_adding_sheet_eV": -0.603, "rigid_work_of_separation_J_per_m2": 2.969, "spacing_between_outer_planes_A": 1.952}, "largest_force_eV_per_A": 0.039, "structure_from_learned_potential": {"cell_A": [[3.287, 4.587, 0.0], [-6.573, 4.587, 0.0], [0.0, 0.0, 26.114]], "symbols": ["P", "P", "P", "P", "P", "P", "P", "P", "P", "P", "P", "P", "Pd", "Pd", "Pd", "Pd", "Pd", "Pd", "Pd", "Pd", "Pd", "Pd", "Pd", "Pd", "Pd", "Pd", "Pd", "Pd", "Pd", "Pd", "Pd", "Pd", "Pd", "Pd", "Pd", "Pd", "Pd", "Pd", "Pd", "Pd", "Pd", "Pd"], "positions_A": [[-6.552, 14.169, 19.08], [-4.92, 15.617, 19.03], [-4.986, 16.397, 16.886], [-6.563, 17.907, 17.028], [-3.279, 9.59, 19.114], [-1.626, 11.037, 19.112], [-1.634, 11.894, 17.029], [-3.207, 13.409, 16.883], [-3.27, 14.187, 19.032], [-1.638, 15.634, 19.08], [-1.62, 16.485, 16.949], [-3.288, 17.906, 16.948], [-2.634, 5.561, 15.294], [-0.678, 3.73, 14.79], [1.622, 2.253, 14.847], [-4.256, 3.142, 14.786], [-2.298, 1.305, 15.304], [0.022, 0.04, 14.85], [-3.013, 7.262, 12.878], [-0.822, 5.733, 12.878], [1.369, 4.204, 12.878], [-4.656, 4.969, 12.878], [-2.465, 3.44, 12.878], [-0.274, 1.911, 12.878], [0.0, 0.0, 10.908], [-4.382, 3.058, 10.908], [-2.191, 1.529, 10.908], [1.643, 2.293, 10.908], [-2.739, 5.351, 10.908], [-0.548, 3.822, 10.908], [-0.274, 1.911, 8.942], [-4.656, 4.969, 8.942], [-2.465, 3.44, 8.942], [1.369, 4.204, 8.942], [-3.013, 7.262, 8.942], [-0.822, 5.733, 8.942], [-0.548, 3.822, 7.0], [1.643, 2.293, 7.0], [-2.739, 5.351, 7.0], [-2.191, 1.529, 7.0], [0.0, 0.0, 7.0], [-4.382, 3.058, 7.0]]}, "structure_after_dft": {"cell_A": [[3.287, 4.587, 0.0], [-6.573, 4.587, 0.0], [0.0, 0.0, 26.114]], "symbols": ["P", "P", "P", "P", "P", "P", "P", "P", "P", "P", "P", "P", "Pd", "Pd", "Pd", "Pd", "Pd", "Pd", "Pd", "Pd", "Pd", "Pd", "Pd", "Pd", "Pd", "Pd", "Pd", "Pd", "Pd", "Pd", "Pd", "Pd", "Pd", "Pd", "Pd", "Pd", "Pd", "Pd", "Pd", "Pd", "Pd", "Pd"], "positions_A": [[-6.565, 14.156, 19.046], [-4.943, 15.614, 19.028], [-5.004, 16.386, 16.87], [-6.573, 17.9, 16.999], [-3.295, 9.603, 19.091], [-1.635, 11.026, 19.091], [-1.646, 11.902, 16.999], [-3.216, 13.415, 16.87], [-3.274, 14.188, 19.029], [-1.652, 15.647, 19.047], [-1.621, 16.5, 16.893], [-3.311, 17.887, 16.891], [-2.636, 5.588, 15.282], [-0.691, 3.734, 14.786], [1.611, 2.256, 14.838], [-4.237, 3.145, 14.788], [-2.294, 1.288, 15.278], [0.034, 0.038, 14.84], [-3.013, 7.262, 12.869], [-0.822, 5.733, 12.869], [1.369, 4.204, 12.869], [-4.656, 4.969, 12.869], [-2.465, 3.44, 12.869], [-0.274, 1.911, 12.869], [0.0, 0.0, 10.909], [-4.382, 3.058, 10.909], [-2.191, 1.529, 10.909], [1.643, 2.293, 10.909], [-2.739, 5.351, 10.909], [-0.548, 3.822, 10.909], [-0.274, 1.911, 8.967], [-4.656, 4.969, 8.967], [-2.465, 3.44, 8.967], [1.369, 4.204, 8.967], [-3.013, 7.262, 8.967], [-0.822, 5.733, 8.967], [-0.548, 3.822, 7.039], [1.643, 2.293, 7.039], [-2.739, 5.351, 7.039], [-2.191, 1.529, 7.039], [0.0, 0.0, 7.039], [-4.382, 3.058, 7.039]]}}, {"contact_thickness": "6 planes", "contact_strains": [0.0265, -0.0292], "area_A2": 45.22, "weight": 0.5, "values": {"electron_barrier_eV": 0.482, "hole_barrier_eV": 1.035, "work_function_of_slab_underside_eV": 5.161, "vacuum_level_change_on_adding_sheet_eV": -0.62, "rigid_work_of_separation_J_per_m2": 2.837, "spacing_between_outer_planes_A": 2.017}, "largest_force_eV_per_A": 0.034, "structure_from_learned_potential": {"cell_A": [[3.287, 4.587, 0.0], [-6.573, 4.587, 0.0], [0.0, 0.0, 28.083]], "symbols": ["P", "P", "P", "P", "P", "P", "P", "P", "P", "P", "P", "P", "Pd", "Pd", "Pd", "Pd", "Pd", "Pd", "Pd", "Pd", "Pd", "Pd", "Pd", "Pd", "Pd", "Pd", "Pd", "Pd", "Pd", "Pd", "Pd", "Pd", "Pd", "Pd", "Pd", "Pd", "Pd", "Pd", "Pd", "Pd", "Pd", "Pd", "Pd", "Pd", "Pd", "Pd", "Pd", "Pd"], "positions_A": [[-3.545, 9.202, 21.072], [-1.89, 10.64, 21.078], [-1.906, 11.511, 18.994], [-3.581, 12.9, 19.001], [-0.309, 4.602, 21.083], [1.347, 6.04, 21.071], [1.357, 6.853, 18.975], [-0.236, 8.368, 18.852], [-0.259, 9.185, 21.014], [1.349, 10.648, 21.014], [1.324, 11.469, 18.859], [-0.274, 12.976, 18.972], [-2.746, 5.336, 17.282], [-0.565, 3.842, 16.782], [1.667, 2.279, 16.774], [-4.393, 3.054, 16.76], [-2.218, 1.472, 16.895], [0.023, 0.067, 16.915], [-3.013, 7.262, 14.846], [-0.822, 5.733, 14.846], [1.369, 4.204, 14.846], [-4.656, 4.969, 14.846], [-2.465, 3.44, 14.846], [-0.274, 1.911, 14.846], [0.0, 0.0, 12.872], [-4.382, 3.058, 12.872], [-2.191, 1.529, 12.872], [1.643, 2.293, 12.872], [-2.739, 5.351, 12.872], [-0.548, 3.822, 12.872], [-0.274, 1.911, 10.905], [-4.656, 4.969, 10.905], [-2.465, 3.44, 10.905], [1.369, 4.204, 10.905], [-3.013, 7.262, 10.905], [-0.822, 5.733, 10.905], [-0.548, 3.822, 8.942], [1.643, 2.293, 8.942], [-2.739, 5.351, 8.942], [-2.191, 1.529, 8.942], [0.0, 0.0, 8.942], [-4.382, 3.058, 8.942], [-0.822, 5.733, 7.0], [1.369, 4.204, 7.0], [-3.013, 7.262, 7.0], [-2.465, 3.44, 7.0], [-0.274, 1.911, 7.0], [-4.656, 4.969, 7.0]]}, "structure_after_dft": {"cell_A": [[3.287, 4.587, 0.0], [-6.573, 4.587, 0.0], [0.0, 0.0, 28.083]], "symbols": ["P", "P", "P", "P", "P", "P", "P", "P", "P", "P", "P", "P", "Pd", "Pd", "Pd", "Pd", "Pd", "Pd", "Pd", "Pd", "Pd", "Pd", "Pd", "Pd", "Pd", "Pd", "Pd", "Pd", "Pd", "Pd", "Pd", "Pd", "Pd", "Pd", "Pd", "Pd", "Pd", "Pd", "Pd", "Pd", "Pd", "Pd", "Pd", "Pd", "Pd", "Pd", "Pd", "Pd"], "positions_A": [[-3.551, 9.208, 21.048], [-1.899, 10.646, 21.059], [-1.915, 11.504, 18.944], [-3.583, 12.913, 18.948], [-0.312, 4.602, 21.059], [1.341, 6.038, 21.048], [1.352, 6.879, 18.938], [-0.252, 8.37, 18.829], [-0.268, 9.186, 21.014], [1.344, 10.65, 21.014], [1.331, 11.47, 18.831], [-0.278, 12.955, 18.936], [-2.743, 5.339, 17.258], [-0.572, 3.83, 16.75], [1.676, 2.29, 16.745], [-4.389, 3.054, 16.748], [-2.221, 1.454, 16.903], [0.029, 0.081, 16.922], [-3.013, 7.262, 14.826], [-0.822, 5.733, 14.826], [1.369, 4.204, 14.826], [-4.656, 4.969, 14.826], [-2.465, 3.44, 14.826], [-0.274, 1.911, 14.826], [0.0, 0.0, 12.863], [-4.382, 3.058, 12.863], [-2.191, 1.529, 12.863], [1.643, 2.293, 12.863], [-2.739, 5.351, 12.863], [-0.548, 3.822, 12.863], [-0.274, 1.911, 10.915], [-4.656, 4.969, 10.915], [-2.465, 3.44, 10.915], [1.369, 4.204, 10.915], [-3.013, 7.262, 10.915], [-0.822, 5.733, 10.915], [-0.548, 3.822, 8.978], [1.643, 2.293, 8.978], [-2.739, 5.351, 8.978], [-2.191, 1.529, 8.978], [0.0, 0.0, 8.978], [-4.382, 3.058, 8.978], [-0.822, 5.733, 7.048], [1.369, 4.204, 7.048], [-3.013, 7.262, 7.048], [-2.465, 3.44, 7.048], [-0.274, 1.911, 7.048], [-4.656, 4.969, 7.048]]}}], "notes_on_the_results": {"notes": ["in the first cell, the contact's top atoms have rearranged, by up to 0.41 Å over the learned potential's relaxation and DFT's, while the slab's underside was held flat, so the barriers and the step in the vacuum level include any change that this makes in the contact", "the sheet is bound by over 2 J/m², so mixed states probably fill its gap, and the barriers only say where the free sheet's edges would lie"]}, "run_times": ["starting structure from the learned potential PET-MAD, 2 runs (42 to 48 atoms): 28 to 36 s each on 16 vCPUs (Intel Xeon).", "r²SCAN+rVV10 relaxation in our DFT code, 2 runs (42 to 48 atoms): 97 to 127 s each on 16 vCPUs (AMD EPYC).", "r²SCAN+rVV10 single point in our DFT code, 2 runs (42 to 48 atoms): 105 to 173 s each on 16 vCPUs (AMD EPYC, Intel Xeon).", "r²SCAN+rVV10 single points on the whole and its two parts in our DFT code, 2 runs (42 to 48 atoms): 129 to 227 s each on 16 vCPUs (AMD EPYC, Intel Xeon)."]}